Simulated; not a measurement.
{"formula": "CsNp(PO4)2", "space_group": "P-3", "property": "Bader charges", "method": {"name": "r²SCAN+U (U = 1 eV on Np), with Bader's analysis of the density", "program": "our DFT code", "known_error": "In our tests on over 100 crystals, our DFT code's and VASP's mean charges of an element differed by 0.01 e in the median, and by about 0.3 e at most, in perchlorates, where our DFT code's match a calculation with all the electrons."}, "notes": ["Sites are numbered by element in the order of the structure's list, and are given only where an element's atoms differ by 0.05 e or more.", "A Bader charge is not an oxidation state: in a salt it's usually smaller, and in an alloy it also counts how the atoms share the space.", "Our own script averages the atoms' charges, and gives any maximum of the density on a bond between two like atoms of a non-metal or metalloid to those atoms.", "The values leave out spin–orbit coupling.", "The remaining notes are on the crystal's structure and ground state.", "The ground state's moments on neptunium are the spins alone, without the orbital moments that spin–orbit coupling brings. The real moments on neptunium, and their order, may be quite different, or they may vanish.", "With spin–orbit coupling a gap in r²SCAN+U is usually too narrow, so it needn't be nearer the real one than the gap without.", "r²SCAN+U can choose the wrong magnetic order, or give one to a crystal that really has none."], "caution": "The crystal's structure or ground state is in some doubt; see the notes after the results.", "values": {"mean_charges_e": {"Cs": 0.93, "Np": 2.9, "P": 3.86, "O": -1.44}, "charges_of_unlike_sites_e": {"O1": -1.53, "O2": -1.41}, "mean_basin_volumes_Å3": {"Cs": 38.0, "Np": 15.2, "P": 3.0, "O": 17.6}}, "structure": {"cell": {"a": 5.155, "c": 9.202}, "sites": [["Cs", "1a", 0, 0, 0], ["Np", "1b", 0, 0, 0.5], ["P", "2d", "1/3", "2/3", 0.2943], ["O", "2d", "1/3", "2/3", 0.1335], ["O", "6g", 0.081, 0.3661, 0.3606]], "relaxed_in": "r²SCAN+U (U = 1 eV on Np)", "starting_structure": "a calculated one from the Open Quantum Materials Database"}, "ground_state": {"method": "r²SCAN+U", "program": "our DFT code", "energy_above_hull_meV_per_atom": 20, "magnetic_order": "ferromagnetic", "kind_of_order_is_decided_in_this_method": false}, "notes_on_the_results": {"notes": ["The basins leave out 6% of the cell, where the density is under 0.001 electrons per bohr³.", "The remaining notes are on the crystal's structure and ground state.", "The magnetic order is undecided, since the lowest states are too close to rank with confidence."]}, "run_times": {"this_property": ["Our DFT code, r²SCAN+U single point with Bader charges (12 atoms, 196 k-points, spin-polarised): 30 s on 16 vCPUs (Intel Xeon)."]}}